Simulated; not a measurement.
{"formula": "Sr2Bi2O5", "space_group": "P2_1/m", "property": "point defect", "of": {"defect": "interstitial Sr"}, "method": {"name": "HSE06 supercell at one k-point, with the atoms held where r²SCAN left them after a search in PBEsol, and corrected for its size", "program": "VASP 6.6.1, with our DFT code for the band gap and the permittivities, and pydefect 0.10.1 for the correction"}, "notes": ["Charges from +2 to 0 were calculated, in a supercell of 54 atoms whose images lie 9.7 Å apart. There, at one mean-value k-point, away from Γ, VASP relaxed six defect structures with PBEsol, and then, with r²SCAN, the best at each charge that the defect held. A relaxation stops, often at its first step in the second functional, once it is predicted to gain under 4 meV more in the first or 8 meV in the second, and that gain is counted. One that runs out of steps may have up to 50 meV left. The size correction (after Kumagai and Oba) uses a static permittivity of 8.6 to 10.5 by axis.", "Only its likeliest places were calculated, so a lower one may have been missed. Only the nearest neighbours are listed, so longer bonds may be left out.", "In such a compound of Bi, HSE06's gap may be too wide as well as too narrow, and the levels' depths err with it."], "caution": "Some of these results are doubtful; see the notes after them.", "structure": {"cell": {"a": 7.433, "b": 6.186, "c": 7.666, "beta": 104.49}, "sites": [["Sr", "2e", 0.1058, 0.25, 0.1495], ["Sr", "2e", 0.1325, 0.25, 0.6579], ["Bi", "2e", 0.617, 0.25, 0.0364], ["Bi", "2e", 0.6333, 0.25, 0.5256], ["O", "2e", 0.5162, 0.25, 0.7518], ["O", "4f", 0.1719, 0.5106, 0.4091], ["O", "4f", 0.1865, 0.5106, 0.9276]], "relaxed_in": "r²SCAN", "starting_structure": "a calculated one from the Materials Project"}, "values": {"host_band_gap_eV": 3.21, "stable_charges": [2, 1, 0], "further_charges_may_be_stable": true, "transition_levels": [{"charges": "+2/+1", "above_valence_band_eV": null, "below_conduction_band_eV": null}, {"charges": "+1/0", "above_valence_band_eV": null, "below_conduction_band_eV": null}]}, "ground_state": {"method": "r²SCAN", "program": "our DFT code", "energy_above_hull_meV_per_atom": 0, "magnetic_order": "none"}, "notes_on_the_results": {"notes": ["VASP then ran HSE06 on two of the defect's structures and on the perfect cell, with the atoms held. Those are the states that were stable in r²SCAN or might become so, and the hybrid hasn't tested any other charge. The valence-band top is the perfect cell's highest level, moved by r²SCAN's step from its k-point to the true top, and the gap of 3.2 eV is HSE06's by our DFT code. These values leave out spin–orbit coupling, which narrows the ground state's gap by 0.06 eV.", "A carrier is widely spread in the hybrid. In so small a cell its exchange with itself and the size correction then make its level too deep, so that isn't settled.", "As the Fermi level rises through the gap, the defect's charge goes from +2 to +1, then 0. (+2/+1) isn't settled, and came out 2.44 eV above the valence-band top and 0.78 eV below the conduction-band bottom. (+1/0) isn't settled: at a charge of 0, a further electron may well be held like the one before it, but this method can't show by how much. It isn't known whether the defect can turn negative.", "Counting from the valence-band top, the study from r²SCAN's energies, in the same gap, has (+2/+1) not settled; (+1/0) not settled. Not all of that study's levels are settled.", "At a charge of +2, it has 7 O at 2.37 to 2.67 Å, and 4 O atoms have moved 0.6 to 0.8 Å off their sites. At a charge of +1, with one unpaired electron and 61% of the atoms' spin on five Bi, it has 7 O at 2.38 to 2.68 Å, and 4 O atoms have moved 0.6 to 0.8 Å off their sites.", "At a charge of +1 a carrier has a wide orbital, which in so small a cell gains up to 0.13 eV too much by exchange with itself, so it may be bound that much less.", "The remaining notes are on the crystal's structure and ground state.", "Without spin–orbit coupling, a wide gap in r²SCAN of an oxide of Bi is typically within about 10% of the measured edge of absorption."], "on_the_method": {"known_error": "This sort of defect wasn't checked systematically, but donors' levels deeper than 0.1 eV were 0.3 eV from measured ones on average, and anion vacancies' 0.5 eV."}}, "run_times": {"this_property": ["Our DFT code, r²SCAN single point (18 atoms, 24 k-points): 19 s on 4 vCPUs (Intel Xeon Platinum 8259CL).", "Our DFT code, HSE06 single point with band energies (18 atoms, 24 k-points, bands at 3 k-points): 1.8 min on 16 vCPUs (AMD EPYC).", "Our DFT code, r²SCAN single point with band energies (18 atoms, 75 k-points, bands at 4 k-points): 19 s on 4 vCPUs (AMD EPYC).", "Our DFT code, r²SCAN DFPT Γ-point phonons, permittivity and Born charges with their ground state (18 atoms, 48 k-points, further k-points of its own for the field's response): 92 s on 16 vCPUs (AMD EPYC).", "pydefect, finite-size charge corrections, 7 runs: 2 s each on 4 vCPUs, summing to 14 s.", "Its runs, timed or not, include those on the perfect crystal, and the semilocal search for the defect's structures."]}}